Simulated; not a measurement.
{"material": "HfSn on GaN(0001)", "family": "contacts to nitride semiconductors", "design": {"semiconductor": "GaN", "face": "(0001)", "contact": "HfSn"}, "name": "HfSn on GaN(0001)", "semiconductor": "GaN", "semiconductor_face": "(0001)", "contact": "HfSn", "contact_structure": "relaxed from COD 2310242", "contact_space_group": "P2_13", "spin": "none, so any magnetic order is left out", "terminating_element": null, "segregated_element": null, "method": "Periodic cells of alternating semiconductor and contact, each with two interfaces and its own orientation of the contact, which takes the strain. The learned potential PET-MAD chose each cell's endings and arrangement. Our DFT code then relaxed all but the semiconductor's middle in r²SCAN (PAW, 480 eV). A barrier joins r²SCAN's Fermi level to the bulk's HSE06 band edges through the electrostatic potential in that middle, with spin–orbit coupling in the valence edge. It is the named face's, and the interface energy is the mean of that face's and the opposite one's. The interface energy is against the bulk semiconductor and the strained contact, whose strain energy is the learned potential's, at the chemical potentials given, which are in the middle of any range that is left free, and against the pure element for any added atoms. That with no reservoir has each cell at the potentials that favour it least, of those that the two crystals allow. A relaxation has settled once its forces are under 0.12 eV/Å and the next step promises under 0.03 eV, or once they are under 0.35 eV/Å and two steps have gained under 0.03 eV.", "check_against_measurements": {"summary": "This method failed its comparison with measurements on such contacts. Against published electron barriers of 13 contacts on GaN and AlN, it was 1.16 eV off (root mean square), though studies of n-type and p-type layers differ by more than that among themselves. Within one study, the difference between two contacts was 1.00 eV off, which is worse than the 0.42 eV of predicting none. AlGaN₂, BN, most compounds and interface energies are unchecked. That comparison came before the search was made to favour stoichiometric faces, and a rerun of most of its cases was still worse than predicting none. The calculated gaps of GaN and AlN are 3.15 and 5.61 eV, against a measured 3.43 (Liu et al., MRS Proceedings) and 6.02 (Physical Review B 82, 075208, 2010). So these values are this method's, and aren't known to be a real contact's.", "properties": {}}, "notes": ["on this polar face the barrier is rough, as the potential's slope in the semiconductor's middle is followed in a straight line to the face", "every interface is clean and at 0 K; the search lets the outer 3 to 4 Å of each crystal mix, which for a reactive metal can take up most or all of the contact, as that may be only 11 Å thick", "the search is short and can miss the lowest arrangement, and the barriers have no image lowering or band bending", "the k-mesh is shifted to leave out the zone's centre, so states at a band's very edge aren't sampled; a negative barrier means that the Fermi level lies in the band, and its size is rough", "VASP supplied the band edges' small steps from the k-mesh to the true extrema, and the spin–orbit shift", "in choosing the cells, any more or less N than a stoichiometric face has was priced at whichever end of the semiconductor's range of chemical potentials favours it least", "the search could add or remove outer atoms, so the element that meets the contact needn't be the one that usually ends this face"], "caution": "Some of these results are doubtful; see the notes after them.", "electron_barrier_eV": 0.33, "hole_barrier_eV": 2.82, "hse06_band_gap_eV": 3.15, "interface_energy_J_per_m2": -1.01, "interface_energy_with_no_reservoir_J_per_m2": 0.03, "values_are": "means over the cells", "cells_without_a_result": 0, "barrier_standard_error_eV": 0.27, "barrier_standard_error_is": "from the 0.27 eV by which such a contact's cells usually scatter", "chemical_potentials_against_the_elements_eV": {"Ga": -0.65, "N": -0.65, "Hf": -0.36, "Sn": -0.36}, "cells": [{"contact_face": "(111)", "contact_strains_percent": [5.7, 5.7], "area_angstrom2": 61.6, "formula": "Ga62Hf22N71Sn16", "electron_barrier_eV": 0.33, "hole_barrier_eV": 2.82, "interface_energy_J_per_m2": -1.01, "rough_electron_barrier_at_the_opposite_face_eV": 0.15, "k_mesh": [4, 4, 1], "largest_force_eV_per_angstrom": 0.283, "relaxation_settled": true, "thickest_mixed_layer_angstrom": 3.4, "contact_atoms": 38, "contact_atoms_over_3.6_angstrom_from_the_semiconductors": 20, "structure_from_the_learned_potential": {"lattice_angstrom": [[-1.594, 8.284, 0.0], [-6.377, -5.523, 0.0], [-3.354, -0.129, 38.124]], "species": ["Sn", "Hf", "N", "Sn", "Sn", "Sn", "Hf", "Hf", "Hf", "N", "N", "N", "N", "N", "N", "N", "Hf", "Ga", "Ga", "Ga", "Ga", "Ga", "Ga", "N", "N", "N", "N", "N", "N", "N", "Ga", "Ga", "Ga", "Ga", "Ga", "Ga", "Ga", "N", "N", "N", "N", "N", "N", "N", "Ga", "Ga", "Ga", "Ga", "Ga", "Ga", "Ga", "N", "N", "N", "N", "N", "N", "N", "Ga", "Ga", "Ga", "Ga", "Ga", "Ga", "Ga", "N", "N", "N", "N", "N", "N", "N", "Ga", "Ga", "Ga", "Ga", "Ga", "Ga", "Ga", "N", "N", "N", "N", "N", "N", "N", "Ga", "Ga", "Ga", "Ga", "Ga", "Ga", "Ga", "N", "N", "N", "N", "N", "N", "N", "Ga", "Ga", "Ga", "Ga", "Ga", "Ga", "Ga", "N", "N", "Ga", "N", "N", "Ga", "N", "N", "Ga", "Ga", "Ga", "N", "Ga", "Ga", "N", "N", "Ga", "N", "N", "N", "Ga", "Ga", "N", "N", "Ga", "Ga", "Ga", "Ga", "N", "N", "Hf", "N", "Hf", "N", "N", "N", "N", "Hf", "Hf", "Hf", "Hf", "Sn", "Sn", "Sn", "Sn", "Hf", "Hf", "Hf", "Sn", "Hf", "Sn", "Sn", "Sn", "Hf", "Hf", "Hf", "Sn", "Hf", "Sn", "Sn", "Sn", "Hf", "Hf", "Hf"], "cartesian_positions_angstrom": [[-3.131, 5.674, -14.617], [-4.921, 0.998, -14.631], [-6.558, 1.927, -13.74], [-5.521, 3.896, -13.709], [-2.079, 0.606, -13.615], [-6.522, -1.445, -13.602], [-2.988, 3.585, -12.378], [-1.369, 6.574, -12.36], [-3.37, -1.761, -12.321], [-3.215, 5.51, -10.954], [-1.57, 8.123, -10.813], [-4.648, -2.659, -10.806], [-1.733, 2.836, -10.785], [-3.22, -0.152, -10.711], [-4.642, 2.79, -10.732], [-6.471, 0.118, -10.703], [-6.369, -3.68, -10.328], [-3.212, 1.707, -10.056], [-4.895, -0.833, -10.026], [-4.752, 4.564, -10.009], [-6.233, 1.911, -10.022], [-1.606, -0.938, -10.006], [-1.585, 4.647, -9.987], [-6.372, -3.682, -8.216], [-3.174, 1.803, -8.115], [-4.77, 4.616, -8.099], [-1.579, -0.939, -8.102], [-4.818, -0.91, -8.101], [-1.61, 4.607, -8.09], [-6.346, 1.871, -8.096], [-1.596, 2.745, -7.467], [-4.789, -2.753, -7.463], [-6.36, -5.516, -7.461], [-3.196, -0.019, -7.44], [-4.749, 2.762, -7.434], [-6.385, 0.026, -7.428], [-3.19, 5.524, -7.41], [-4.786, -2.764, -5.533], [-6.381, 0.006, -5.507], [-3.188, -0.007, -5.514], [-4.772, 2.764, -5.51], [0.002, 0.007, -5.532], [-1.588, 2.758, -5.536], [-3.188, 5.523, -5.498], [-6.376, -3.68, -4.858], [-1.592, 4.597, -4.852], [-4.784, -0.922, -4.856], [-6.374, 1.848, -4.855], [-1.589, -0.915, -4.852], [-3.181, 1.838, -4.855], [-4.786, 4.604, -4.852], [-6.377, -3.682, -2.917], [-1.594, 4.602, -2.917], [-4.783, -0.92, -2.917], [-6.377, 1.841, -2.917], [-1.594, -0.92, -2.917], [-3.188, 1.841, -2.917], [-4.783, 4.602, -2.917], [-4.783, -2.761, -2.277], [-6.377, 0.0, -2.277], [-3.188, 0.0, -2.277], [-4.783, 2.761, -2.277], [0.0, 0.0, -2.277], [-1.594, 2.761, -2.277], [-3.188, 5.522, -2.277], [-4.783, -2.761, -0.32], [-6.377, 0.0, -0.32], [-3.188, 0.0, -0.32], [-4.783, 2.761, -0.32], [0.0, 0.0, -0.32], [-1.594, 2.761, -0.32], [-3.188, 5.522, -0.32], [-6.377, -3.682, 0.32], [-1.594, 4.602, 0.32], [-4.783, -0.92, 0.32], [-6.377, 1.841, 0.32], [-1.594, -0.92, 0.32], [-3.188, 1.841, 0.32], [-4.783, 4.602, 0.32], [-6.377, -3.682, 2.277], [-1.594, 4.602, 2.277], [-4.783, -0.92, 2.277], [-6.377, 1.841, 2.277], [-1.594, -0.92, 2.277], [-3.188, 1.841, 2.277], [-4.783, 4.602, 2.277], [-4.783, -2.761, 2.917], [-6.377, 0.0, 2.917], [-3.188, 0.0, 2.917], [-4.783, 2.761, 2.917], [0.0, 0.0, 2.917], [-1.594, 2.761, 2.917], [-3.188, 5.522, 2.917], [-4.786, -2.761, 4.885], [-6.384, -0.001, 4.882], [-3.182, -0.003, 4.879], [-4.791, 2.756, 4.881], [-0.0, -0.001, 4.874], [-1.595, 2.77, 4.872], [-3.186, 5.521, 4.883], [-6.389, -3.685, 5.491], [-1.596, 4.602, 5.518], [-4.784, -0.911, 5.494], [-6.389, 1.836, 5.508], [-1.584, -0.923, 5.505], [-3.183, 1.845, 5.484], [-4.779, 4.6, 5.495], [-3.172, 1.849, 7.438], [-6.409, -3.684, 7.451], [-3.202, 5.535, 8.1], [-6.404, 1.822, 7.484], [-1.566, -0.92, 7.478], [-6.38, -0.016, 8.116], [-4.776, -0.902, 7.466], [-4.78, 4.588, 7.468], [-4.809, -2.767, 8.004], [-3.154, 0.018, 8.042], [-4.787, 2.718, 8.033], [-1.603, 4.606, 7.503], [-1.602, 2.766, 8.119], [-7.962, 2.79, 8.137], [-4.819, -2.773, 9.93], [-3.102, 0.044, 9.996], [-1.672, 4.624, 10.73], [-4.809, 2.656, 9.981], [-1.631, 2.792, 10.105], [-6.339, -5.44, 10.142], [-4.623, -0.976, 10.52], [-4.899, 4.499, 10.474], [-6.363, -0.07, 10.158], [-3.254, 5.554, 10.131], [-3.21, 1.847, 10.67], [-1.536, -0.842, 10.727], [-6.405, 1.809, 10.726], [-6.361, -3.562, 10.81], [-4.136, -1.121, 12.424], [-5.244, 4.17, 12.342], [-6.01, -0.68, 13.054], [-6.467, -2.856, 12.654], [-4.02, 5.533, 13.067], [-6.46, 1.4, 12.653], [-3.281, 1.889, 12.702], [-1.404, -0.831, 12.707], [-1.934, 4.867, 12.797], [-5.114, 2.602, 13.552], [-2.999, 0.064, 13.603], [-1.831, 2.99, 13.659], [-1.611, 6.86, 14.154], [-5.24, -3.274, 14.489], [-5.368, 0.485, 15.697], [-3.42, 4.255, 15.751], [-1.322, 0.712, 15.888], [-3.346, -1.6, 16.436], [-6.314, 3.229, 16.653], [-6.938, -1.935, 16.627], [-1.793, 6.382, 17.494], [-3.446, 1.82, 17.683], [-5.088, -0.484, 18.64], [-0.619, 1.427, 18.681], [-4.488, 4.446, 18.639], [-2.236, -1.043, 19.544], [-1.53, 4.253, 19.562], [-6.404, 2.16, 19.552], [-3.417, 1.817, 20.58], [-4.997, -2.822, 20.612], [-0.367, 0.452, 21.518], [-3.789, 5.044, 21.588], [-6.022, -0.165, 21.589], [-5.49, 2.671, 22.574], [-3.078, -0.37, 22.639], [-1.6, 3.122, 22.502]]}, "structure_relaxed_in_r2scan": {"lattice_angstrom": [[-1.594, 8.284, 0.0], [-6.377, -5.523, 0.0], [-3.133, -0.035, 38.405]], "species": ["Sn", "Hf", "N", "Sn", "Sn", "Sn", "Hf", "Hf", "Hf", "N", "N", "N", "N", "N", "N", "N", "Hf", "Ga", "Ga", "Ga", "Ga", "Ga", "Ga", "N", "N", "N", "N", "N", "N", "N", "Ga", "Ga", "Ga", "Ga", "Ga", "Ga", "Ga", "N", "N", "N", "N", "N", "N", "N", "Ga", "Ga", "Ga", "Ga", "Ga", "Ga", "Ga", "N", "N", "N", "N", "N", "N", "N", "Ga", "Ga", "Ga", "Ga", "Ga", "Ga", "Ga", "N", "N", "N", "N", "N", "N", "N", "Ga", "Ga", "Ga", "Ga", "Ga", "Ga", "Ga", "N", "N", "N", "N", "N", "N", "N", "Ga", "Ga", "Ga", "Ga", "Ga", "Ga", "Ga", "N", "N", "N", "N", "N", "N", "N", "Ga", "Ga", "Ga", "Ga", "Ga", "Ga", "Ga", "N", "N", "Ga", "N", "N", "Ga", "N", "N", "Ga", "Ga", "Ga", "N", "Ga", "Ga", "N", "N", "Ga", "N", "N", "N", "Ga", "Ga", "N", "N", "Ga", "Ga", "Ga", "Ga", "N", "N", "Hf", "N", "Hf", "N", "N", "N", "N", "Hf", "Hf", "Hf", "Hf", "Sn", "Sn", "Sn", "Sn", "Hf", "Hf", "Hf", "Sn", "Hf", "Sn", "Sn", "Sn", "Hf", "Hf", "Hf", "Sn", "Hf", "Sn", "Sn", "Sn", "Hf", "Hf", "Hf"], "cartesian_positions_angstrom": [[-3.182, 5.576, -14.652], [-4.946, 0.912, -14.602], [-6.664, 1.805, -13.779], [-5.506, 3.787, -13.752], [-2.152, 0.568, -13.632], [-6.577, -1.591, -13.562], [-2.984, 3.582, -12.434], [-1.429, 6.503, -12.345], [-3.466, -1.844, -12.477], [-3.176, 5.516, -10.885], [-1.578, 8.114, -10.784], [-4.648, -2.661, -10.771], [-1.751, 2.833, -10.714], [-3.225, -0.128, -10.683], [-4.669, 2.785, -10.698], [-6.471, 0.109, -10.674], [-6.379, -3.682, -10.389], [-3.228, 1.712, -10.057], [-4.879, -0.834, -10.05], [-4.738, 4.577, -10.05], [-6.251, 1.905, -10.028], [-1.636, -0.946, -10.029], [-1.594, 4.64, -9.984], [-6.374, -3.684, -8.237], [-3.18, 1.803, -8.082], [-4.77, 4.617, -8.094], [-1.584, -0.937, -8.085], [-4.823, -0.912, -8.084], [-1.608, 4.606, -8.058], [-6.353, 1.871, -8.072], [-1.592, 2.739, -7.487], [-4.794, -2.759, -7.493], [-6.368, -5.511, -7.483], [-3.2, -0.024, -7.454], [-4.752, 2.767, -7.45], [-6.387, 0.025, -7.439], [-3.193, 5.525, -7.423], [-4.79, -2.767, -5.53], [-6.382, 0.007, -5.493], [-3.191, -0.011, -5.501], [-4.773, 2.765, -5.499], [-0.001, 0.009, -5.524], [-1.586, 2.755, -5.525], [-3.19, 5.523, -5.486], [-6.376, -3.681, -4.869], [-1.594, 4.596, -4.868], [-4.788, -0.925, -4.871], [-6.376, 1.85, -4.87], [-1.591, -0.916, -4.866], [-3.183, 1.836, -4.872], [-4.789, 4.604, -4.867], [-6.377, -3.682, -2.917], [-1.594, 4.602, -2.917], [-4.783, -0.92, -2.917], [-6.377, 1.841, -2.917], [-1.594, -0.92, -2.917], [-3.188, 1.841, -2.917], [-4.783, 4.602, -2.917], [-4.783, -2.761, -2.277], [-6.377, 0.0, -2.277], [-3.188, 0.0, -2.277], [-4.783, 2.761, -2.277], [0.0, 0.0, -2.277], [-1.594, 2.761, -2.277], [-3.188, 5.522, -2.277], [-4.783, -2.761, -0.32], [-6.377, 0.0, -0.32], [-3.188, 0.0, -0.32], [-4.783, 2.761, -0.32], [0.0, 0.0, -0.32], [-1.594, 2.761, -0.32], [-3.188, 5.522, -0.32], [-6.377, -3.682, 0.32], [-1.594, 4.602, 0.32], [-4.783, -0.92, 0.32], [-6.377, 1.841, 0.32], [-1.594, -0.92, 0.32], [-3.188, 1.841, 0.32], [-4.783, 4.602, 0.32], [-6.377, -3.682, 2.277], [-1.594, 4.602, 2.277], [-4.783, -0.92, 2.277], [-6.377, 1.841, 2.277], [-1.594, -0.92, 2.277], [-3.188, 1.841, 2.277], [-4.783, 4.602, 2.277], [-4.783, -2.761, 2.917], [-6.377, 0.0, 2.917], [-3.188, 0.0, 2.917], [-4.783, 2.761, 2.917], [0.0, 0.0, 2.917], [-1.594, 2.761, 2.917], [-3.188, 5.522, 2.917], [-4.784, -2.762, 4.871], [-6.379, -0.001, 4.87], [-3.19, -0.0, 4.868], [-4.784, 2.76, 4.868], [-0.001, -0.0, 4.87], [-1.597, 2.762, 4.869], [-3.19, 5.522, 4.87], [-6.381, -3.682, 5.507], [-1.597, 4.602, 5.508], [-4.784, -0.92, 5.507], [-6.378, 1.841, 5.507], [-1.597, -0.92, 5.507], [-3.191, 1.84, 5.505], [-4.784, 4.599, 5.507], [-3.194, 1.84, 7.455], [-6.386, -3.682, 7.459], [-3.196, 5.523, 8.095], [-6.379, 1.84, 7.459], [-1.598, -0.92, 7.458], [-6.382, -0.002, 8.094], [-4.783, -0.918, 7.459], [-4.786, 4.595, 7.46], [-4.787, -2.763, 8.083], [-3.189, 0.006, 8.1], [-4.783, 2.754, 8.104], [-1.6, 4.601, 7.46], [-1.607, 2.759, 8.1], [-7.974, 2.759, 8.095], [-4.789, -2.764, 10.026], [-3.188, 0.009, 10.054], [-1.614, 4.599, 10.668], [-4.785, 2.745, 10.06], [-1.618, 2.758, 10.052], [-6.378, -5.523, 10.048], [-4.779, -0.939, 10.676], [-4.811, 4.599, 10.684], [-6.387, -0.012, 10.047], [-3.207, 5.526, 10.047], [-3.196, 1.836, 10.739], [-1.599, -0.916, 10.676], [-6.383, 1.829, 10.674], [-6.377, -3.666, 10.674], [-4.75, -0.838, 12.57], [-4.744, 4.521, 12.582], [-6.312, -0.102, 13.508], [-6.487, -3.69, 12.566], [-3.317, 5.49, 13.524], [-6.4, 1.814, 12.64], [-3.2, 1.832, 12.726], [-1.59, -0.919, 12.638], [-1.629, 4.609, 12.629], [-4.834, 2.788, 13.625], [-3.221, -0.066, 13.644], [-1.56, 2.773, 13.619], [-1.578, 8.388, 13.516], [-4.826, -2.765, 14.696], [-5.103, 0.739, 15.957], [-3.237, 3.994, 15.961], [-1.312, 0.751, 15.974], [-3.091, -1.546, 16.698], [-6.198, 3.421, 16.732], [-6.753, -1.86, 16.706], [-1.668, 6.46, 17.691], [-3.24, 1.828, 18.025], [-4.948, -0.504, 18.83], [-0.373, 1.514, 18.82], [-4.359, 4.477, 18.858], [-2.102, -0.963, 19.745], [-1.358, 4.272, 19.744], [-6.215, 2.194, 19.721], [-3.239, 1.877, 20.891], [-4.805, -2.79, 20.875], [-0.218, 0.46, 21.72], [-3.571, 5.105, 21.83], [-5.876, -0.085, 21.818], [-5.368, 2.748, 22.852], [-2.912, -0.366, 22.935], [-1.367, 3.211, 22.811]]}}], "notes_on_the_results": {"notes": ["in cell 1 the two interfaces together hold much more N than the semiconductor's formula gives, as the search could add and remove atoms; a real contact with less N to draw on could have another barrier", "in its cell the two crystals have mixed, so the interface isn't abrupt: the barrier there is that of the mixed layer found, and not of the contact's own crystal and face, and the interface energy includes the heat of that reaction, as far as this thin cell and short search let it go", "the search could add or remove atoms at the chemical potentials given, as if from a reservoir, and the interface energy includes what that gained; had the two crystals been their only source, with pure elements left over, the same cells would give 0.03 J/m², or less if those elements reacted in turn"]}, "run_times": ["structure search with the learned potential PET-MAD, 4 runs (159 to 184 atoms): 507 to 932 s each on 16 vCPUs (AMD EPYC, Intel Xeon).", "r²SCAN relaxation in our DFT code (171 atoms): 474 s on 16 vCPUs (AMD EPYC).", "r²SCAN single point in our DFT code (171 atoms): 1,583 s on 16 vCPUs (AMD EPYC)."]}